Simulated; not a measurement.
{"formula": "MoNiIr", "space_group": "Imm2", "property": "relaxed structure and formation energy", "method": {"name": "r²SCAN", "program": "dft", "known_error": "On alloys and other crystals with few anions or none in our tests, it missed measured formation enthalpies by 0.05 eV per atom and volumes by 1.5% on average. Its competing phases and elements may have used any of our builds. Put on one zero, their energies agreed within 0.13 meV per atom in nine of ten, but about one magnetic run in fifty ended in another state."}, "notes": ["A learned potential took the relaxation's first steps, and DFT finished it. No distortion of lower symmetry was looked for, except any that an order of spins or orbitals brings, so the crystal may be unstable against one.", "The values with spin–orbit coupling rest on a further run, with no atom moved. All the others leave it out.", "The hull is built from a list of measured and predicted phases of these elements, in the same method. Most of those were relaxed by a learned potential and then loosely by DFT, which in a few left the potential's cell as it was.", "In our tests the cohesive energies of 22 transition metals missed by 0.4 eV per atom on average, and a compound carries its elements' errors in proportion.", "The states at the Fermi level are averaged over about 0.1 eV.", "The formation energy is relative to bcc Mo, ferromagnetic fcc Ni and fcc Ir.", "Our list of phases has no other structure of this formula, so none was compared."], "structure": {"cell": {"a": 2.708, "b": 3.738, "c": 7.957}, "sites": [["Mo", "2a", 0, 0, 0], ["Ni", "2a", 0, 0, 0.3339], ["Ir", "2a", 0, 0, 0.6701]], "relaxed_in": "r²SCAN", "before_relaxation": {"source": "a calculated one from the Alexandria database", "space_group": "Imm2", "cell": {"a": 2.727, "b": 3.774, "c": 8.033}, "sites": [["Mo", "2a", 0, 0, 0], ["Ni", "2a", 0, 0, 0.3339], ["Ir", "2a", 0, 0, 0.6695]]}}, "values": {"formation_energy_eV_per_atom": -0.193, "energy_above_hull_meV_per_atom": 37, "cohesive_energy_eV_per_atom": 6.0, "band_gap_eV": 0.0, "states_at_fermi_level_per_eV_per_atom": 0.7, "unenhanced_sommerfeld_coefficient_mJ_per_K2_per_mol_of_atoms": 1.65, "density_g_per_cm3": 14.3, "volume_Å3_per_atom": 13.42, "magnetic_order": "none", "formation_energy_with_spin_orbit_eV_per_atom": -0.193, "band_gap_with_spin_orbit_eV": 0.0, "states_at_fermi_level_with_spin_orbit_per_eV_per_atom": 0.76, "dimensions_of_bonding": 3, "is_polar": true, "nearest_neighbours_Å": {"Mo–Ir": 2.63, "Ni–Ir": 2.65}, "neighbours": {"Mo": "5 Ir (1 at 2.63 and 4 at 2.68 Å), 5 Ni at 2.66 Å and 2 Mo at 2.71 Å [cuboctahedron]", "Ni": "5 Ir (4 at 2.65 and 1 at 2.68 Å), 5 Mo at 2.66 Å and 2 Ni at 2.71 Å [cuboctahedron]", "Ir": "5 Mo (1 at 2.63 and 4 at 2.68 Å), 5 Ni (4 at 2.65 and 1 at 2.68 Å) and 2 Ir at 2.71 Å [cuboctahedron]"}, "lowest_mixture_of_other_formulas": [{"formula": "MoNi2Ir", "space_group": "Pnma", "share_of_atoms": 0.667, "formation_energy_eV_per_atom": -0.175, "structure_is_from": "Alexandria"}, {"formula": "MoIr", "space_group": "Pmma", "share_of_atoms": 0.333, "formation_energy_eV_per_atom": -0.34, "structure_is_from": "the Materials Project"}], "energy_above_that_mixture_meV_per_atom": 37}, "notes_on_the_results": {"notes": ["No lower state came from starting with parallel or opposed spins. The first, coarse run had moments, which died in the relaxation."]}, "run_times": {"relaxation_and_ground_state": ["The learned potential PET-OMat, first guess at the structure, which DFT may not use (3 atoms): 7 s on 4 vCPUs (Intel Xeon).", "r²SCAN single point, 11 runs: from 4 s (3 atoms, 960 k-points, light settings) to 25 s (6 atoms, 480 k-points, spin-polarised, light settings) on 4 vCPUs (AMD EPYC), summing to 2.0 min.", "r²SCAN relaxation, 2 runs (3 atoms, 960 k-points, spin-polarised, 5 steps): 15 to 16 s each on 4 vCPUs (AMD EPYC).", "r²SCAN relaxation (3 atoms, 5,184 k-points, 5 steps): 60 s on 16 vCPUs (Intel Xeon).", "r²SCAN single point with band energies (3 atoms, 1,125 k-points, bands at 814 k-points): 11 s on 4 vCPUs (AMD EPYC).", "r²SCAN single point with density of states (3 atoms, 3,645 k-points): 18 s on 4 vCPUs (AMD EPYC).", "r²SCAN+SOC single point with density of states (3 atoms, 3,645 k-points): 17 s on 16 vCPUs (AMD EPYC).", "Together these used 33 vCPU-minutes."]}}